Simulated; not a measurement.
{"what": "Modifying a surface, as before an etch: O replaced by 2 Br, on bare amorphous InGaZnO₄", "coverage": "4 exchanges in the cell, which is 3.4 per nm²", "series": "The coverage changes, through 1, 2, 4 and 7 in the cell.", "method": "Plane-wave PAW DFT in our DFT code, with a smooth cutoff centred on 570 eV, a Γ-centred 2×2 mesh, a dipole correction, and Gaussian smearing of 0.02 eV, extrapolated to zero. Slabs and gases were relaxed in r²SCAN+rVV10. RPBE, rev-vdW-DF2 and HSE06 are single points on the r²SCAN+rVV10 structures and lattice, and of those only rev-vdW-DF2 has dispersion. The cell keeps the untreated lattice, so a modified layer can be strained. Energies have no zero-point, thermal or spin–orbit terms, and none is a barrier. Each slab's energy had a search for lower electronic states, spin-polarised ones included (a lighter one in HSE06). Each gas is the lowest of a few shapes, in each functional's own lowest spin, which needn't be the measured ground state.", "starting_surface": "Ga₁₂In₁₂Zn₁₂H₆O₅₁, over 116.4 Å². The slab was cut from a glass that the learned potential PET-MAD-S 1.6 quenched from the melt, and that r²SCAN+rVV10 relaxed to zero stress. Its lower part is held, and carries three split water molecules. That potential placed the water, and annealed the slab, and r²SCAN+rVV10 then chose among several forms. This is one patch of 1.2 nm² of one glass, whose sites differ from each other and from other patches'.", "search": "Basin hopping with short anneals, on the learned potentials PET-MAD-XS and PET-MAD-S (1.6), which have no spin, tried 7,530 structures, with the added atoms on the surface, in its bonds and beneath it. From the lowest, 200 more were tried on another learned potential. The lowest structures from other starting surfaces and with other added elements were also tried here, first on a learned potential. The surface's own atoms could move, but none was added or lost beyond the exchange, which fixes only the net composition. A structure didn't count if a molecule had come off, if two like added atoms had bonded, if one lay among the held atoms, or if it stood over 6 Å above the starting top. DFT calculated 20 of them and relaxed 15, with PET-MAD-S choosing the optimiser's steps. The lowest in this cell needn't be the real surface's form, nor one that it can reach.", "known_errors": "This surface's values haven't been checked against measurements. On elemental metals, r²SCAN+rVV10 overbound 14 measured adatoms by a mean 12% of their bonds (0.41 eV), and RPBE erred by 5%. Against nine measured enthalpies of reactions among main-group gases, the bare electronic energies were off by a mean 2% (0.16 eV) in r²SCAN+rVV10, 8% in RPBE, 5% in rev-vdW-DF2 and 2% in HSE06. Against four of tungsten's fluorides, which also lack spin–orbit coupling, r²SCAN+rVV10 overbound by a mean 7% (0.9 eV). Removal energies haven't been checked against measurements, and aren't etch rates. They can jump by several eV between coverages, with how well the hole heals. Of about 1,600 whose remaining atoms another calculation also reached, a fifth were over 10% lower with the rest in its lowest known form. RPBE's removal energies can be far below the others'. In one test each on Si, TiN and HfO₂, relaxing the slabs in RPBE at its own volume raised them by 1, 5 and 19% (up to 0.65 eV), which closed under a fifth of that difference. A second search, twice as hard and from another seed, ended over 0.05 eV a cell above or below the first in 3 of 78 plain overlayers, and in 33 of 76 rebuilt layers. Those 33 differed by a median 3% of the mean reaction energy (0.04 eV), and four by over 10%. On the same structures and one k-point, VASP differed from our DFT code by a mean 0.7% in both 173 reaction energies (0.01 eV) and 100 removal energies (0.03 eV). Lower structures can still have been missed. A rebuilt layer's shift of levels depends on the structure that its search ended in, which all the methods share. In 76 such layers a second search moved it by a mean 22% (0.24 eV) in r²SCAN+rVV10, and by up to 2 eV, with a change of sign. It moved 78 plain overlayers' shifts by a mean 4%, and seven of those by 0.05 to 0.5 eV.", "lowest_structure_in_r²SCAN+rVV10": "Back bonds broken in the cell, besides those of the atoms that were exchanged: 2. Added atoms that lie beneath a neighbour: 0. Atoms other than H, N, O, S and halogens that lie over 1.2 Å from the starting places that they best match: 1 Ga (up to 1.9 Å). New bonds among the surface's own atoms: 3 In–O, 2 Ga–O and 1 Zn–O.", "reaction_energies_eV (negative is downhill)": [{"reaction": "O(surface) + 2 HBr(g) → 2 Br(surface) + H₂O(g)", "mean_from_the_starting_surface": {"r²SCAN+rVV10": -2.88, "RPBE": -1.77, "rev-vdW-DF2": -2.53, "HSE06": -2.4}, "methods_on_its_sign": "they agree", "mean_from_2_to_4_in_the_cell": {"r²SCAN+rVV10": -2.56, "RPBE": -1.18, "rev-vdW-DF2": -2.21, "HSE06": -1.89}}, {"reaction": "O(surface) + Br₂(g) → 2 Br(surface) + 1/2 O₂(g)", "mean_from_the_starting_surface": {"r²SCAN+rVV10": -1.44, "RPBE": -0.36, "rev-vdW-DF2": -0.99, "HSE06": -0.87}, "methods_on_its_sign": "they agree"}], "taking_off_an_atom": {"about": "The energy to take one atom of the surface into the gas, alone or with ligands from within 5 Å. PET-MAD-S ranked up to 12 unlike atoms that have enough within that reach, mostly with only their own and the nearest others, and DFT relaxed what the easiest of those left behind. That had no further search, so each value is an upper bound on its reaction's energy in this cell. A lone atom was taken from a modified site. Bonds and moves are net changes, since a like atom can drop into the hole. Only these products were tried.", "from_this_surface": [{"leaves_as": "InBr₃(g)", "its_unpaired_electrons_in_r²SCAN+rVV10": 0, "energy_eV": {"r²SCAN+rVV10": 4.15, "RPBE": 1.65, "rev-vdW-DF2": 3.58, "HSE06": 2.74}, "methods_on_the_sign": "they agree", "bonds_cut": {"In–O": 3, "In–Br": 1, "Ga–Br": 2, "Zn–Br": 1}, "net_bonds_gained_by_the_rest": {"Zn–O": 1}, "its_ligands": "It had 3 of its 3 ligands, but by the net change it left 1 of those behind, and took 1 from other atoms.", "atoms_tried": 1, "largest_move_of_the_rest_Å": 0.78}, {"leaves_as": "GaBr₃(g)", "its_unpaired_electrons_in_r²SCAN+rVV10": 0, "energy_eV": {"r²SCAN+rVV10": 3.86, "RPBE": 0.56, "rev-vdW-DF2": 2.96, "HSE06": 2.26}, "methods_on_the_sign": "they agree", "bonds_cut": {"Ga–O": 3, "Ga–Br": 2, "Zn–Br": 1}, "net_bonds_gained_by_the_rest": {"Zn–O": 2, "Ga–O": -2, "Ga–Br": 1, "In–O": -2, "Zn–Br": -3, "In–Br": -1}, "its_ligands": "It had 1 of its 3 ligands, and took 2 from other atoms.", "atoms_tried": 4, "largest_move_of_the_rest_Å": 2.13}, {"leaves_as": "ZnBr₂(g)", "its_unpaired_electrons_in_r²SCAN+rVV10": 0, "energy_eV": {"r²SCAN+rVV10": 2.74, "RPBE": 0.43, "rev-vdW-DF2": 2.15, "HSE06": 1.55}, "methods_on_the_sign": "they agree", "bonds_cut": {"Zn–O": 2, "In–Br": 1, "Ga–Br": 1}, "its_ligands": "It had 2 of its 2 ligands already.", "atoms_tried": 4, "largest_move_of_the_rest_Å": 0.89}]}, "the_modified_layer": {"about": "All in r²SCAN+rVV10, as means over each group. For the surface's own atoms, two numbers are the values before and after the modification. Bonds are judged by distance. A back bond joins two of the starting surface's atoms, other than H and terminal groups, and counts as broken once it's 25% longer or another atom has gone into it. ICOHP (more negative for a stronger covalent bond, and not a bond energy) and the bond order ICOBI come from our DFT code's own, still provisional projection, and compare only between bonds of the same elements. Bader's charges are left out where their basins are in doubt. Löwdin's depend on the projection, and show only trends.", "added_atoms": [{"atoms": "2 Br, bonded to 1 Ga", "height_over_those_Å": 1.53, "Bader_charge_e": -0.51, "Löwdin_charge_e": -0.17, "Br–Ga": {"length_Å": 2.278, "ICOHP_eV": -6.81, "ICOBI": 0.96}}, {"atoms": "2 Br, bonded to 1 Ga and 1 Zn", "height_over_those_Å": 1.73, "Bader_charge_e": -0.51, "Löwdin_charge_e": -0.26, "Br–Zn": {"length_Å": 2.47, "range_Å": [2.43, 2.51], "ICOHP_eV": -1.46, "ICOBI": 0.26}, "Br–Ga": {"length_Å": 2.473, "range_Å": [2.41, 2.53], "ICOHP_eV": -4.7, "ICOBI": 0.65}}, {"atoms": "1 Br, bonded to 1 Ga and 1 In", "height_over_those_Å": 1.45, "Bader_charge_e": -0.5, "Löwdin_charge_e": -0.06, "Br–In": {"length_Å": 2.837, "ICOHP_eV": -2.55, "ICOBI": 0.38}, "Br–Ga": {"length_Å": 2.326, "ICOHP_eV": -5.99, "ICOBI": 0.81}}, {"atoms": "1 Br, bonded to 3 Zn", "height_over_those_Å": 1.39, "Bader_charge_e": -0.52, "Löwdin_charge_e": -0.48, "Br–Zn": {"length_Å": 2.545, "range_Å": [2.5, 2.57], "ICOHP_eV": -1.34, "ICOBI": 0.22}}, {"atoms": "1 Br, bonded to 1 In and 1 Zn", "height_over_those_Å": 1.36, "Bader_charge_e": -0.56, "Löwdin_charge_e": -0.43, "Br–Zn": {"length_Å": 2.435, "ICOHP_eV": -1.75, "ICOBI": 0.31}, "Br–In": {"length_Å": 2.978, "ICOHP_eV": -2.15, "ICOBI": 0.33}}, {"atoms": "1 Br, bonded to 1 In", "height_over_those_Å": 1.82, "Bader_charge_e": -0.51, "Löwdin_charge_e": -0.25, "Br–In": {"length_Å": 2.468, "ICOHP_eV": -5.66, "ICOBI": 0.87}}], "lowest_and_highest_added_atom_over_the_starting_top_Å": [-0.99, 0.59], "mean_distance_to_the_nearest_like_added_atom_Å": {"Br": 3.66}, "the_surface's_atoms": [{"atoms": "3 Ga, bonded to 1 Br of the added atoms", "rise_Å": 0.01, "Bader_charge_e": [1.93, 1.84], "change_of_Löwdin_charge_e": -0.2, "back_bonds_an_atom": {"before": 4.0, "kept": 3.3, "lost_in_the_exchange": 0.7}, "kept_back_bonds": {"to": "O", "length_Å": [1.866, 1.881], "ICOHP_eV": [-5.82, -5.62], "ICOBI": [0.611, 0.593]}}, {"atoms": "1 Ga, bonded to 2 Br of the added atoms", "rise_Å": 0.11, "Bader_charge_e": [1.92, 1.69], "change_of_Löwdin_charge_e": -0.39, "back_bonds_an_atom": {"before": 4.0, "kept": 2.0, "broken": 1.0, "lost_in_the_exchange": 1.0}, "kept_back_bonds": {"to": "O", "length_Å": [1.88, 1.838], "ICOHP_eV": [-5.37, -5.78], "ICOBI": [0.57, 0.612]}}, {"atoms": "1 In, bonded to 3 Br of the added atoms", "rise_Å": -0.11, "Bader_charge_e": [1.84, 1.73], "change_of_Löwdin_charge_e": -0.39, "back_bonds_an_atom": {"before": 4.0, "kept": 2.0, "lost_in_the_exchange": 2.0, "new": {"O": 1.0}}, "kept_back_bonds": {"to": "O", "length_Å": [2.184, 2.17], "ICOHP_eV": [-3.42, -3.51], "ICOBI": [0.43, 0.43]}}, {"atoms": "2 Zn, bonded to 1 Br of the added atoms", "rise_Å": -0.12, "Bader_charge_e": [1.3, 1.26], "change_of_Löwdin_charge_e": -0.03, "back_bonds_an_atom": {"before": 3.5, "kept": 2.5, "lost_in_the_exchange": 1.0, "new": {"O": 0.5}}, "kept_back_bonds": {"to": "O", "length_Å": [1.981, 1.944], "ICOHP_eV": [-1.75, -1.86], "ICOBI": [0.228, 0.242]}}, {"atoms": "2 Zn, bonded to 2 Br of the added atoms", "rise_Å": 0.45, "Bader_charge_e": [1.28, 1.21], "change_of_Löwdin_charge_e": -0.06, "back_bonds_an_atom": {"before": 3.0, "kept": 2.0, "broken": 0.5, "lost_in_the_exchange": 0.5}, "kept_back_bonds": {"to": "O", "length_Å": [1.912, 1.941], "ICOHP_eV": [-2.02, -1.67], "ICOBI": [0.275, 0.221]}}], "broken_back_bonds_in_the_cell": 2}, "levels_eV": {"about": "The edges are the highest filled and lowest empty levels on the mesh, from the vacuum over the top face. The whole slab's are often states of its untreated back, so the upper half's take only levels with a third or more of their weight above about the starting slab's middle, and can jump by 1 eV or more as a level crosses that share. They are a thin slab's, which may be surface states, and aren't the bulk's ionisation energy or electron affinity.", "edges": {"r²SCAN+rVV10": {"before": {"whole_slab": [-7.22, -5.3], "upper_half": [-7.22, -5.3]}, "after": {"whole_slab": [-7.18, -5.4], "upper_half": [-7.18, -5.4]}}, "HSE06": {"before": {"whole_slab": [-8.01, -4.99], "upper_half": [-8.01, -4.99]}, "after": {"whole_slab": [-7.71, -5.11], "upper_half": [-7.71, -5.11]}}}, "rise_of_the_vacuum_level_over_the_held_atoms'_potential": {"r²SCAN+rVV10": 0.2, "RPBE": 0.23, "rev-vdW-DF2": 0.13, "HSE06": 0.2}}, "other_structures": {"others_that_r²SCAN+rVV10_relaxed_to_within_0.01_to_0.2_eV_a_cell": 2, "some_with_other_sites_or_bonds (which needn't be the next lowest)": [{"r²SCAN+rVV10_energy_above_this_one_eV_a_cell": 0.44, "added_atoms": "2 Br bonded to 1 Ga and 1 Zn; 2 Br bonded to 2 Zn; 1 Br bonded to 1 Ga; 1 Br bonded to 1 Ga and 1 In; 1 Br bonded to 1 In; 1 Br bonded to 2 Ga. Broken bonds of the surface's own: 2. New ones: 4."}, {"r²SCAN+rVV10_energy_above_this_one_eV_a_cell": 0.67, "added_atoms": "3 Br bonded to 1 Ga; 2 Br bonded to 2 Zn; 1 Br bonded to 1 Ga and 1 In; 1 Br bonded to 1 In; 1 Br bonded to 1 In and 1 Zn. Broken bonds of the surface's own: 0. New ones: 2."}]}, "structure": {"about": "Relaxed in r²SCAN+rVV10, in Cartesian Å, and without its 65 deepest atoms.", "cell": [[10.829, 0.0, 0.0], [0.318, 10.751, 0.0], [0.0, 0.0, 31.0]], "added": ["Br 0.59 4.38 13.94", "Br 9.95 7.57 13.65", "Br 7.91 2.55 13.61", "Br 0.27 0.33 13.58", "Br 6.59 9.63 13.57", "Br 6.32 5.88 13.10", "Br 3.80 3.10 12.92", "Br 3.06 8.63 12.37"], "others": ["Zn 9.05 0.73 12.33", "Ga 8.30 6.56 12.21", "In 1.09 2.79 12.13", "Zn 0.67 7.93 11.81", "Ga 7.24 9.36 11.39", "O 9.91 2.25 11.36", "O 9.12 5.14 11.34", "Ga 8.39 3.39 11.27", "Zn 1.75 10.38 11.01", "O 7.82 0.13 10.92", "O 8.22 7.83 10.90", "O 6.62 3.04 10.81", "Ga 4.77 3.19 10.80", "O 10.89 9.45 10.79", "O 1.67 1.45 10.66", "O 1.01 6.65 10.46", "Ga 10.60 5.36 10.25", "O 1.00 4.01 10.21", "Zn 4.16 8.78 10.12", "O 6.04 8.84 10.07", "O 4.51 1.63 9.84", "O 4.23 4.53 9.68", "In 6.68 1.32 9.57", "In 10.72 2.08 9.40"]}, "run_times": ["r²SCAN+rVV10 relaxation of the starting surface in our DFT code, with other functionals' single points (93 atoms): 1,005 s on 16 vCPUs (Intel Xeon).", "r²SCAN+rVV10 relaxations of a gas in our DFT code, with other functionals' single points, 7 runs (2 to 4 atoms): 99 to 800 s each on 8 vCPUs (AMD EPYC, Intel Xeon).", "relaxations with the treatment undone, on the learned potential PET-MAD-S (1.6): 123 s on 16 vCPUs (Intel Xeon 6975P-C).", "HSE06 single points in our DFT code, from r²SCAN+rVV10's states (93 atoms): 36 s on one H200.", "basin hopping on the learned potentials PET-MAD-XS and PET-MAD-S (1.6), 2 runs (97 atoms): 1,243 to 2,199 s each on 16 vCPUs (AMD EPYC).", "random changes to structures, with no calculation: 8 s on 4 vCPUs (AMD EPYC).", "relaxations with a learned potential, and not DFT, 2 runs (97 atoms): 2 to 21 s each on one shared H100.", "r²SCAN+rVV10 relaxations of a coverage's candidates in our DFT code, with other functionals' single points (97 atoms): 2,393 s on 16 vCPUs (AMD EPYC).", "r²SCAN+rVV10 relaxations of the surfaces that products leave behind, in our DFT code, with other functionals' single points (93 atoms): 1,494 s on 16 vCPUs (AMD EPYC).", "HSE06 single points in our DFT code, from r²SCAN+rVV10's states (93 atoms): 5,326 s on 32 vCPUs (Intel Xeon)."]}